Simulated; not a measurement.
{"formula": "NaLiV2O6", "space_group": "C2/c", "property": "relaxed structure and formation energy", "method": {"name": "r²SCAN", "program": "dft", "known_error": "On oxides and halides in our tests, it missed measured formation enthalpies by 0.07 eV per atom and volumes by 1% on average. Its competing phases and elements may have used any of our builds. Put on one zero, their energies agreed within 0.13 meV per atom in nine of ten, but about one magnetic run in fifty ended in another state."}, "notes": ["The hull is built from a list of measured and predicted phases of these elements, in the same method. Most of those were relaxed by a learned potential and then loosely by DFT, which in a few left the potential's cell as it was.", "In our tests the cohesive energies of 22 transition metals missed by 0.4 eV per atom on average, and a compound carries its elements' errors in proportion.", "A label such as O1 counts that element's sites, in the structure's order.", "The formation energy is relative to bcc Na, bcc Li, bcc V and O₂ molecules.", "In a chromate or an alkali metal's vanadate, the gap in r²SCAN can be too wide, as four were by 15 to 23% in our tests."], "values": {"formation_energy_eV_per_atom": -2.522, "energy_above_hull_meV_per_atom": 0, "cohesive_energy_eV_per_atom": 5.43, "band_gap_eV": 3.52, "gap_is_direct": false, "least_direct_gap_eV": 3.57, "density_g_per_cm3": 2.84, "volume_Å3_per_atom": 13.32, "magnetic_order": "none", "dimensions_of_bonding": 3, "is_polar": false, "nearest_neighbours_Å": {"V–O": 1.64, "Li–O": 1.95, "Na–O": 2.35}, "neighbours": {"Na": "6 O (2 at 2.35, 2 at 2.37 and 2 at 2.47 Å) [NaO₆ octahedron, angles 77 to 104°]", "Li": "4 O (2 at 1.95 and 2 at 2.00 Å) [LiO₄, with angles of 99, 100, 104 and 149°]", "V": "4 O at 1.64 to 1.79 Å [VO₄ tetrahedron]", "O1": "1 V at 1.64 Å, 1 Li at 2.00 Å and 1 Na at 2.37 Å", "O2": "1 V at 1.66 Å, 1 Li at 1.95 Å and 2 Na at 2.35 and 2.47 Å", "O3": "2 V at 1.78 and 1.79 Å (138° apart)"}, "shortest_distances_of_other_pairs_Å": {"Na–Li": 3.09, "Li–V": 3.29, "V–V": 3.34, "Na–V": 3.51, "Na–Na": 3.52}, "lowest_mixture_of_other_formulas": [{"formula": "NaV3O8", "space_group": "P2_1/m", "share_of_atoms": 0.4, "formation_energy_eV_per_atom": -2.503, "structure_is_from": "the Materials Project"}, {"formula": "NaVO3", "space_group": "C2/c", "share_of_atoms": 0.333, "formation_energy_eV_per_atom": -2.502, "structure_is_from": "the Materials Project"}, {"formula": "Li3VO4", "space_group": "Pmn2_1", "share_of_atoms": 0.267, "formation_energy_eV_per_atom": -2.554, "structure_is_from": "the Materials Project"}], "energy_above_that_mixture_meV_per_atom": -6}, "measured": ["Measured: volume 13.27 Å³/atom (diffraction)."], "structure": {"cell": {"a": 10.035, "b": 9.933, "c": 5.757, "beta": 111.75}, "sites": [["Na", "4e", 0, 0.1019, 0.25], ["Li", "4e", 0, 0.7858, 0.25], ["V", "8f", 0.1883, 0.4149, 0.2085], ["O", "8f", 0.1188, 0.2676, 0.0999], ["O", "8f", 0.1341, 0.0929, 0.6809], ["O", "8f", 0.1363, 0.4645, 0.4618]], "relaxed_in": "r²SCAN", "before_relaxation": {"source": "a calculated one from the Materials Project", "space_group": "C2/c", "cell": {"a": 10.745, "b": 9.942, "c": 5.938, "beta": 113.14}, "sites": [["Na", "4e", 0, 0.0983, 0.25], ["Li", "4e", 0, 0.7739, 0.25], ["V", "8f", 0.2019, 0.4101, 0.2027], ["O", "8f", 0.1253, 0.2608, 0.1175], ["O", "8f", 0.1274, 0.1053, 0.6781], ["O", "8f", 0.1513, 0.4853, 0.4325]]}}, "notes_on_the_results": {"notes": ["DFT reaches this structure both by itself and after a learned potential has taken the relaxation's first steps. No distortion of lower symmetry was looked for, except any that an order of spins or orbitals brings, so the crystal may be unstable against one.", "Through its 6 O, Na shares edges with 2 Na and 3 Li, and corners with 6 V. Through its 4 O, Li shares edges with 3 Na, and corners with 4 V. Through its 4 O, V shares corners with 3 Na, 2 Li and 2 V (V–O–V 138°).", "Another structure of this formula, one from the Materials Project in space group P1, lies 11 meV per atom above the crystal.", "No moments survive from a start with parallel spins.", "The band gap is indirect, from a point near k = (0.53, 0, 0.37) to a point near k = (0.76, 0, −0.23). The least direct gap lies at a point near k = (0.41, 0, −0.25). Here k is in the reciprocal axes of the conventional cell."]}, "run_times": {"relaxation_and_ground_state": ["r²SCAN single point, 3 runs (20 atoms): from 11 s to 24 s (both of those: 36 k-points, spin-polarised) on 4 vCPUs, summing to 56 s.", "r²SCAN relaxation, 3 runs (20 atoms): from 7 s (24 k-points, 2 steps) to 23 s (24 k-points, 8 steps) on 4 vCPUs (Intel Xeon), summing to 46 s.", "r²SCAN single point with band energies, 3 runs (20 atoms, 36 k-points): from 10 s (bands at 17 k-points) to 19 s (bands at 77 k-points) on 4 vCPUs (Intel Xeon 6975P-C), summing to 44 s.", "Together these used 9.7 vCPU-minutes."]}}